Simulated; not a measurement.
{"material": "amorphous SiO₂/largely crystalline HfO₂ with an oxide layer of 75% Al and 25% Ga", "family": "dipole layers between amorphous silica and largely crystalline hafnia", "design": {"dopant": "Ga", "codopant": "Al", "share": 75}, "added_cations_1e14_per_cm2": {"Al": 5.44, "Ga": 1.81}, "method": "Learned potentials made this structure. NEP89 quenched the two films, and PET-MAD relaxed them, and then, with every mass set to 25 u, melted the middle of the stack at 5000 K, held it at 3200 K for 4.5 ps, cooled it to 1400 K in 9 ps and then to 100 K, and relaxed it. r²SCAN at 500 eV (PAW, Γ point, dipole correction) then relaxed it for up to 12 steps, towards 0.12 eV/Å. Atoms tagged 0 stayed where the potentials put them, and those tagged 2 moved as one body. The undoped stacks' and crystalline oxides' values were calculated beforehand in the DFT code, with the same PAW files. A threshold shift is the vacuum step of a blank, which is the same stack with a layer of HfO₂, less this stack's.", "check_against_measurements": "This method missed its check: for six elements, differences between mean shifts were 0.32 V off, where 0.25 was allowed and predicting no change gives 0.44. That supports a large change's direction, and not its size. The other quantities are unchecked. Measured with Al alone, in other stacks: +40 mV for each 10¹⁴/cm² (Suarez-Segovia et al., IEEE Electron Device Letters), and +0.12 V for 0.56 nm of its oxide (Zheng et al., IEEE Transactions on Electron Devices, 2022). No measured shift was compared for Ga.", "limits": "There is no silicon channel, gate metal or fixed charge, and the layer was put at the interface by hand. The potentials have no explicit long-range electrostatics. PET-MAD's energies favour large dipoles more than r²SCAN's do, so it probably exaggerates differences between layers. The slab's free faces can set its gap. The melt's height is fixed by an assumed volume for each oxide, which the added thickness mostly repeats.", "note": "This is one small glass. Its step scatters from glass to glass by 0.6 to 1.2 V, depending on the layer, so only the mean of many is a prediction. A state's shares are as the DFT code divides it among the atoms, and another division would give other shares.", "zero_of_the_shifts": "The blank only adds HfO₂ to HfO₂, which should shift nothing, yet its vacuum step lies 0.26 ± 0.05 V from that of the stack with no layer, for an unknown cause. So the zero of these shifts is unsure by about that much, and those from the blank were mostly more negative than the measured ones.", "threshold_shift_of_all_cells_V": {"mean": 0.193, "standard_error": 0.076, "cells": 128, "mean_from_the_stack_with_no_layer": 0.458}, "r2SCAN": {"vacuum_step_hafnia_less_silica_eV": -0.684, "slab_gap_eV": 4.047, "highest_filled_state_shares": {"Si": 0.0, "O": 0.95, "Hf": 0.05, "Al": 0.0, "Ga": 0.0}, "lowest_empty_state_shares": {"Si": 0.16, "O": 0.61, "Hf": 0.03, "Al": 0.1, "Ga": 0.11}, "threshold_shift_V": -0.917, "largest_force_left_eV_per_angstrom": 0.066, "dopants": {"Al": {"effective_coordination_number": 3.7, "oxygen_bond_angstrom": 1.756, "share_of_its_oxygens_on_Si": 0.52, "share_of_its_oxygens_on_Hf": 0.48}, "Ga": {"effective_coordination_number": 3.33, "oxygen_bond_angstrom": 1.814, "share_of_its_oxygens_on_Si": 0.57, "share_of_its_oxygens_on_Hf": 0.29}}, "Si_O_Si_bridges": 40, "oxygens_on_one_Si": 16, "O_O_bonds": 0}, "structure_from_the_learned_potentials": {"cell_angstrom": [10.5, 10.5, 29.0], "elements": "Si Si Si Si O Si O O O O O O O O Si O Si O O O O Si Si O Si O Si Si O Si O Si O O Si O O Si Si O Si O O O Si O Si O O O O O O O O Si O O O Si O O O O O O Si O O O Si O O O O Hf Hf Hf O O Hf O Hf O Hf O O Hf O O Hf Hf O O Hf Hf O O Hf Hf O O O O Hf O O Hf O Hf O O Hf O O O O O O O Hf O O O O Hf Hf O O O O O Hf Hf O O O O O O O O Hf Hf O O O O O Al Al O Ga Al O O Al Al Ga O Al O O O", "tags": "10110101010010101001100110010000001010010001110011011111001011010101111012222222211112211112212111111122111221212121221211121121221112221212222211111111111111111111", "positions_angstrom": [[5.234, 10.376, 12.136], [0.029, 0.477, 6.473], [7.405, 1.261, 10.562], [1.316, 1.015, 10.082], [0.359, 4.674, 5.834], [9.688, 2.824, 11.302], [9.82, 3.483, 7.856], [9.458, 2.015, 14.957], [0.684, 6.24, 8.043], [8.39, 1.869, 11.801], [0.181, 1.954, 5.821], [3.672, 9.9, 8.125], [0.381, 5.422, 10.63], [10.15, 7.222, 5.845], [5.29, 3.544, 9.564], [7.643, 7.976, 5.922], [10.248, 6.247, 9.333], [6.54, 6.491, 7.721], [8.519, 3.264, 5.553], [6.242, 1.107, 11.744], [6.427, 6.507, 13.703], [5.299, 6.483, 8.732], [2.772, 0.63, 7.524], [4.574, 10.082, 10.679], [7.905, 1.491, 15.555], [7.267, 3.893, 7.775], [9.726, 9.904, 8.994], [4.143, 4.184, 12.067], [4.418, 3.445, 8.224], [9.18, 8.419, 6.349], [9.658, 9.838, 5.673], [4.358, 3.107, 6.654], [4.987, 6.878, 5.642], [2.139, 1.494, 8.752], [0.095, 6.749, 11.591], [1.559, 10.446, 6.681], [6.136, 9.299, 12.873], [0.732, 6.16, 6.413], [6.57, 6.749, 6.132], [5.264, 7.985, 9.324], [3.713, 6.039, 6.305], [9.44, 8.628, 7.968], [3.912, 6.239, 7.909], [6.512, 2.366, 9.671], [4.037, 9.036, 9.556], [3.868, 8.047, 12.804], [8.556, 4.02, 8.73], [9.779, 0.637, 7.917], [4.212, 0.604, 13.216], [8.056, 10.403, 15.812], [2.232, 6.563, 5.912], [0.152, 2.094, 10.277], [5.66, 5.168, 9.689], [6.836, 1.757, 14.375], [8.682, 3.593, 10.271], [3.012, 7.222, 11.753], [7.074, 5.351, 5.482], [8.817, 5.601, 9.053], [10.494, 3.262, 12.612], [9.993, 3.36, 6.244], [3.688, 5.721, 11.698], [2.115, 0.861, 11.449], [3.708, 4.437, 5.957], [0.587, 10.05, 9.831], [3.584, 1.677, 6.565], [3.039, 3.51, 13.032], [7.146, 3.866, 6.15], [4.181, 3.271, 10.703], [2.945, 8.049, 10.3], [8.288, 0.071, 9.853], [9.235, 6.002, 16.013], [5.812, 2.971, 5.92], [2.378, 5.69, 17.917], [0.742, 6.666, 23.465], [7.746, 6.665, 23.458], [4.245, 0.046, 21.988], [5.994, 2.711, 23.088], [7.745, 0.048, 21.989], [5.995, 4.182, 21.695], [9.497, 6.71, 21.502], [9.494, 2.71, 23.095], [9.214, 3.508, 18.675], [4.251, 9.642, 18.07], [6.169, 8.963, 18.202], [0.735, 9.572, 18.083], [5.996, 6.709, 21.502], [9.496, 4.182, 21.704], [4.24, 4.566, 18.029], [7.603, 2.446, 16.804], [4.242, 5.612, 19.837], [9.561, 1.704, 19.428], [7.745, 5.296, 21.985], [7.741, 3.858, 23.515], [7.74, 5.271, 16.182], [0.745, 5.298, 21.991], [5.829, 6.104, 15.755], [0.824, 3.238, 16.548], [4.227, 8.106, 19.584], [0.693, 1.365, 16.09], [2.421, 1.571, 19.398], [4.553, 4.714, 16.026], [9.173, 8.787, 17.87], [2.492, 1.462, 21.505], [2.494, 9.434, 21.704], [0.88, 4.254, 18.261], [0.753, 0.246, 19.839], [2.096, 0.646, 17.58], [0.743, 0.048, 21.991], [5.997, 1.459, 21.505], [5.994, 7.146, 19.491], [2.491, 6.713, 21.507], [9.33, 6.691, 12.556], [4.245, 5.297, 21.986], [5.771, 3.458, 18.579], [4.246, 6.663, 23.461], [10.006, 5.115, 14.924], [9.494, 9.433, 21.699], [4.246, 3.856, 23.513], [4.039, 0.346, 19.648], [5.996, 9.431, 21.698], [7.462, 4.119, 17.964], [0.807, 2.8, 19.704], [7.745, 5.542, 19.664], [0.744, 1.416, 23.466], [7.823, 8.059, 19.879], [9.456, 6.883, 19.403], [2.495, 2.71, 23.091], [10.011, 0.888, 17.685], [7.743, 9.107, 23.516], [0.742, 9.108, 23.516], [0.634, 5.582, 19.882], [0.636, 8.057, 19.472], [2.474, 7.039, 19.383], [2.494, 7.961, 23.092], [4.245, 9.105, 23.515], [0.745, 3.859, 23.518], [0.339, 9.694, 16.0], [7.745, 1.416, 23.464], [8.001, 0.369, 19.725], [4.244, 1.414, 23.46], [2.495, 4.183, 21.702], [9.494, 1.462, 21.508], [5.995, 7.959, 23.088], [9.494, 7.96, 23.088], [8.906, 7.486, 15.483], [5.88, 6.1, 17.783], [2.231, 1.224, 14.636], [8.101, 4.014, 13.371], [1.468, 7.17, 12.288], [3.829, 0.545, 14.931], [9.174, 9.108, 16.06], [2.852, 3.208, 18.387], [2.584, 1.807, 12.866], [7.754, 9.445, 18.775], [5.027, 7.827, 15.376], [5.65, 3.938, 12.629], [5.366, 7.974, 13.669], [6.87, 2.719, 12.961], [7.932, 5.795, 13.11], [2.515, 8.569, 17.865], [9.684, 3.607, 14.136], [9.887, 5.915, 17.526], [4.559, 0.095, 16.341], [10.138, 7.631, 10.238]]}, "structure_after_r2SCAN": {"cell_angstrom": [10.5, 10.5, 29.0], "elements": "Si Si Si Si O Si O O O O O O O O Si O Si O O O O Si Si O Si O Si Si O Si O Si O O Si O O Si Si O Si O O O Si O Si O O O O O O O O Si O O O Si O O O O O O Si O O O Si O O O O Hf Hf Hf O O Hf O Hf O Hf O O Hf O O Hf Hf O O Hf Hf O O Hf Hf O O O O Hf O O Hf O Hf O O Hf O O O O O O O Hf O O O O Hf Hf O O O O O Hf Hf O O O O O O O O Hf Hf O O O O O Al Al O Ga Al O O Al Al Ga O Al O O O", "tags": "10110101010010101001100110010000001010010001110011011111001011010101111012222222211112211112212111111122111221212121221211121121221112221212222211111111111111111111", "positions_angstrom": [[5.216, 10.34, 12.146], [0.029, 0.477, 6.473], [7.382, 1.252, 10.574], [1.318, 1.022, 10.091], [0.359, 4.674, 5.834], [9.653, 2.808, 11.325], [9.82, 3.483, 7.856], [9.349, 1.965, 14.999], [0.684, 6.24, 8.043], [8.372, 1.837, 11.796], [0.181, 1.954, 5.821], [3.672, 9.9, 8.125], [0.389, 5.452, 10.651], [10.15, 7.222, 5.845], [5.265, 3.545, 9.579], [7.643, 7.976, 5.922], [10.25, 6.247, 9.342], [6.54, 6.491, 7.721], [8.519, 3.264, 5.553], [6.202, 1.098, 11.753], [6.508, 6.485, 13.821], [5.299, 6.483, 8.732], [2.772, 0.63, 7.524], [4.554, 10.056, 10.687], [7.787, 1.482, 15.582], [7.267, 3.893, 7.775], [9.726, 9.904, 8.994], [4.017, 4.13, 12.055], [4.418, 3.445, 8.224], [9.18, 8.419, 6.349], [9.658, 9.838, 5.673], [4.358, 3.107, 6.654], [4.987, 6.878, 5.642], [2.139, 1.494, 8.752], [0.087, 6.793, 11.594], [1.559, 10.446, 6.681], [6.161, 9.276, 12.853], [0.732, 6.16, 6.413], [6.57, 6.749, 6.132], [5.268, 7.985, 9.322], [3.713, 6.039, 6.305], [9.44, 8.628, 7.968], [3.912, 6.239, 7.909], [6.49, 2.37, 9.692], [4.027, 9.022, 9.55], [3.957, 7.967, 12.691], [8.556, 4.02, 8.73], [9.779, 0.637, 7.917], [4.17, 0.516, 13.253], [7.914, 10.406, 15.898], [2.232, 6.563, 5.912], [0.172, 2.11, 10.324], [5.638, 5.168, 9.695], [6.733, 1.729, 14.388], [8.678, 3.574, 10.265], [2.992, 7.192, 11.702], [7.074, 5.351, 5.482], [8.817, 5.601, 9.053], [10.412, 3.253, 12.665], [9.993, 3.36, 6.244], [3.552, 5.651, 11.652], [2.123, 0.818, 11.448], [3.708, 4.437, 5.957], [0.583, 10.064, 9.826], [3.584, 1.677, 6.565], [2.89, 3.453, 12.986], [7.146, 3.866, 6.15], [4.132, 3.243, 10.682], [2.927, 8.015, 10.246], [8.269, 0.067, 9.841], [9.076, 6.038, 16.114], [5.812, 2.971, 5.92], [2.246, 5.722, 17.989], [0.618, 6.689, 23.542], [7.621, 6.688, 23.534], [4.121, 0.07, 22.064], [5.87, 2.734, 23.164], [7.62, 0.072, 22.066], [5.87, 4.205, 21.772], [9.372, 6.733, 21.579], [9.369, 2.734, 23.171], [9.051, 3.498, 18.774], [4.141, 9.674, 18.176], [6.055, 8.984, 18.296], [0.617, 9.582, 18.163], [5.871, 6.732, 21.579], [9.371, 4.205, 21.78], [4.104, 4.6, 18.075], [7.482, 2.48, 16.802], [4.106, 5.635, 19.908], [9.45, 1.707, 19.507], [7.621, 5.32, 22.061], [7.616, 3.882, 23.592], [7.584, 5.354, 16.347], [0.621, 5.322, 22.067], [5.666, 6.133, 15.804], [0.63, 3.291, 16.56], [4.103, 8.142, 19.682], [0.619, 1.377, 16.169], [2.295, 1.603, 19.479], [4.416, 4.716, 16.069], [9.052, 8.801, 17.94], [2.367, 1.485, 21.582], [2.369, 9.458, 21.78], [0.771, 4.264, 18.318], [0.642, 0.265, 19.908], [1.972, 0.685, 17.654], [0.618, 0.072, 22.067], [5.872, 1.482, 21.581], [5.865, 7.167, 19.566], [2.366, 6.736, 21.583], [9.322, 6.739, 12.546], [4.12, 5.32, 22.063], [5.622, 3.485, 18.651], [4.122, 6.687, 23.537], [9.65, 5.168, 14.861], [9.369, 9.456, 21.775], [4.121, 3.879, 23.59], [3.918, 0.388, 19.728], [5.871, 9.454, 21.775], [7.324, 4.09, 18.026], [0.682, 2.821, 19.764], [7.604, 5.573, 19.675], [0.62, 1.439, 23.542], [7.71, 8.075, 19.966], [9.331, 6.885, 19.486], [2.37, 2.734, 23.167], [9.908, 0.921, 17.748], [7.619, 9.13, 23.592], [0.617, 9.132, 23.592], [0.494, 5.582, 19.944], [0.504, 8.065, 19.542], [2.358, 7.064, 19.463], [2.369, 7.984, 23.168], [4.121, 9.129, 23.591], [0.62, 3.882, 23.594], [0.22, 9.723, 16.077], [7.62, 1.439, 23.541], [7.891, 0.377, 19.796], [4.119, 1.437, 23.536], [2.37, 4.206, 21.778], [9.37, 1.485, 21.585], [5.87, 7.982, 23.164], [9.369, 7.983, 23.165], [8.805, 7.517, 15.556], [5.631, 6.197, 17.819], [2.17, 1.161, 14.684], [7.996, 3.963, 13.374], [1.462, 7.249, 12.278], [3.76, 0.444, 14.964], [9.058, 9.143, 16.139], [2.711, 3.234, 18.435], [2.529, 1.724, 12.908], [7.64, 9.452, 18.862], [4.904, 7.834, 15.291], [5.49, 3.888, 12.683], [5.418, 7.917, 13.622], [6.744, 2.72, 12.992], [8.109, 5.799, 13.405], [2.402, 8.604, 17.96], [9.55, 3.532, 14.169], [9.817, 5.918, 17.561], [4.438, 0.08, 16.422], [10.131, 7.647, 10.22]]}, "run_times": ["melt and quench of 2 cells with the learned potential PET-MAD, 64 runs (164 atoms): 2,020 to 6,448 s each on 4 vCPUs (AMD EPYC, Intel Xeon).", "r²SCAN relaxation, 128 runs (164 atoms): 102 to 666 s each on 16 vCPUs (AMD EPYC, Intel Xeon).", "HSE06 single point, 4 runs (164 atoms): 408 to 1,128 s each on 16 vCPUs (AMD EPYC, Intel Xeon)."]}